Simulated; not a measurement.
{"material": "amorphous In₇₇Ga₁₄Zr₉ oxide", "family": "amorphous oxide semiconductors", "design": {"base": "In", "second": "Zr", "second_percent": 9, "third": "Ga", "third_percent": 14, "fourth": null, "fourth_percent": 0}, "nominal_atomic_percent": {"Ga": 5.5, "In": 30.26, "O": 60.71, "Zr": 3.54}, "method": "One cell of this glass, which learned potentials quenched from the melt and DFT then relaxed. One cell's values scatter about the glass's. Springs kept the hot anions from pairing. So fast a quench leaves more disorder than a real glass has, and the composition may really crystallise or unmix. VASP then calculated the cells in r²SCAN+rVV10 at one k-point, without spin. A cell counts as relaxed if no force is over 0.15 eV/Å. A learned potential proposes how the ions follow a strain or a field, and directions in which it slides are pinned. That can leave one cell's modulus a fifth too high. The moduli are Voigt's averages, an upper bound. Neighbours are counted within 1.32 times the cation's usual distance to its three nearest anions, and their means are over the cations. The mean bond length averages each kind of bond's median. The formation energy is from the elements' crystals and molecules, whose runs had their own cutoff and k-meshes, with no correction. The electrons' responses are plain r²SCAN's. ε∞ is from our DFT code, by perturbation theory on a 3×3×3 mesh, with the cells as VASP had relaxed them. The ions' part of κ is VASP's, with Born charges from a finite field at one k-point. The spectrum is VASP's, of independent electrons on a 3×3×3 mesh, with the empty bands raised by HSE06's shift. Tauc's line is fitted where α is 30,000 to 200,000 per cm, and no gap is given where it ends well below the cells' lowest transitions. The index is at 633 nm, from our DFT code's ε∞, with that spectrum's dispersion.", "check_against_measurements": {"summary": "Against measurements on dense films and bulk glasses of oxides and oxynitrides, this method's mean error, and its root-mean-square error in a change, were: density 1% low and 5% (45 cases); Young's modulus 18% low and 21% (29 cases); index 1% high and 3% (34 cases); dielectric constant κ 3% low and 37% (76 cases); Tauc gap 13% low and 23% (31 cases, and 1 with no value). Over amorphous materials of all sorts, they were 1% high and 2% for 50 bond lengths, and 1% high and 13% for 53 coordination numbers. No formation energy or thermal conductivity was compared. Those cases had ε∞ from VASP's finite field at one k-point, so the index and κ with our DFT code's ε∞ haven't been compared with measurements.", "properties": {"density": {"bar": "met", "least_change_taken_as_resolved": "12%"}, "Young's modulus": {"bar": "missed, with an error in a change of 21% (23% among films), against a bar of 11% and 64% for predicting no change", "least_change_taken_as_resolved": "26%"}, "refractive index": {"bar": "missed, with an error in a change of 4.1% among films, against a bar of 3.5% and 19% for predicting no change", "least_change_taken_as_resolved": "7%"}, "dielectric constant κ": {"bar": "missed, with an error in a change of 37% (45% among films), against a bar of 15% and 90% for predicting no change", "least_change_taken_as_resolved": "57%"}, "mean bond length": {"bar": "missed, with an error in a change of 2.7% among films, against a bar of 2% and 22% for predicting no change", "least_change_taken_as_resolved": "4%"}, "mean coordination number": {"bar": "missed, with an error in a change of 13% (15% among films), against a bar of 10% and 69% for predicting no change", "least_change_taken_as_resolved": "17%"}}}, "atoms_in_the_cell": {"Ga": 6, "In": 30, "O": 60, "Zr": 3}, "density_g_per_cm3": 6.48, "youngs_modulus_gpa": 104.652, "mean_coordination": 5.538, "mean_bond_length_angstrom": 2.125, "formation_energy_ev_per_atom": -1.978, "static_dielectric_constant": 17.034, "refractive_index": 2.129, "bulk_modulus_gpa": 114.057, "shear_modulus_gpa": 38.844, "electronic_dielectric_constant": 4.31, "hse06_gap_between_levels_at_gamma_ev": 2.556, "failures": [], "structure_from_the_learned_potential": {"cubic_cell_side_angstrom": 10.966, "positions_angstrom": {"Ga": [[10.863, 1.907, 4.912], [2.284, 5.162, 1.098], [5.194, 3.343, 3.288], [4.818, 8.486, 7.701], [8.025, 8.289, 6.553], [0.595, 2.406, 7.96]], "In": [[3.464, 4.46, 8.381], [0.367, 5.232, 9.512], [8.284, 2.526, 2.276], [10.393, 8.376, 4.505], [7.177, 10.941, 7.83], [10.929, 10.672, 2.296], [5.684, 9.879, 10.68], [4.544, 5.72, 5.38], [6.668, 6.25, 8.774], [9.84, 5.69, 6.718], [7.78, 5.597, 4.155], [1.836, 7.512, 6.925], [8.003, 0.264, 4.618], [5.178, 8.649, 4.744], [8.89, 5.467, 0.912], [1.506, 10.07, 10.448], [0.374, 2.345, 0.381], [2.404, 10.325, 4.998], [6.806, 3.308, 6.545], [8.814, 3.113, 9.379], [4.95, 0.349, 3.075], [9.123, 0.173, 10.459], [5.895, 6.412, 1.787], [9.994, 8.181, 9.389], [3.933, 1.284, 8.332], [1.642, 5.235, 4.34], [5.979, 3.911, 10.681], [10.619, 10.446, 7.269], [3.021, 2.531, 5.507], [7.612, 8.962, 2.125]], "O": [[7.81, 3.195, 0.319], [5.511, 6.73, 7.009], [8.706, 7.244, 5.189], [7.788, 1.313, 9.28], [6.504, 9.964, 3.744], [9.745, 1.286, 1.308], [2.802, 5.553, 6.685], [6.429, 9.191, 6.646], [4.739, 0.211, 0.973], [9.277, 1.779, 4.045], [0.89, 8.82, 3.022], [9.05, 9.79, 5.956], [10.22, 3.983, 8.039], [0.859, 0.526, 4.113], [2.16, 5.905, 10.349], [3.086, 6.956, 4.284], [10.48, 1.452, 6.699], [3.664, 9.488, 3.414], [2.795, 0.576, 9.886], [0.876, 9.2, 5.935], [3.717, 8.942, 6.221], [2.672, 8.634, 0.499], [6.057, 4.216, 4.77], [0.684, 9.352, 8.672], [3.745, 6.346, 1.392], [0.182, 6.739, 8.039], [8.441, 7.14, 7.962], [7.582, 10.159, 0.464], [8.915, 9.877, 8.631], [4.529, 3.025, 7.13], [10.688, 1.546, 9.478], [3.554, 4.147, 4.257], [1.323, 6.004, 2.399], [5.593, 8.382, 1.273], [9.231, 9.773, 3.245], [10.531, 9.72, 0.244], [1.525, 0.665, 1.129], [5.568, 8.115, 9.434], [3.14, 7.904, 8.565], [3.985, 2.145, 2.525], [8.862, 4.462, 2.747], [4.747, 5.467, 9.63], [0.325, 6.519, 5.329], [10.08, 6.62, 10.638], [3.959, 0.755, 4.985], [7.038, 5.853, 10.852], [4.414, 2.668, 10.08], [8.412, 4.532, 5.854], [6.564, 1.824, 3.265], [1.695, 3.575, 8.922], [5.699, 4.353, 1.842], [1.032, 3.343, 5.108], [7.109, 1.275, 6.246], [2.107, 3.378, 0.956], [10.25, 4.034, 10.883], [5.242, 10.628, 8.644], [5.874, 6.819, 4.018], [2.152, 1.448, 7.147], [7.071, 4.111, 8.529], [7.982, 6.925, 2.31]], "Zr": [[3.372, 1.677, 0.623], [2.586, 7.881, 2.528], [3.748, 7.262, 10.36]]}}, "structure_relaxed_by_dft": {"cubic_cell_side_angstrom": 10.931, "positions_angstrom": {"Ga": [[10.829, 1.92, 4.893], [2.261, 5.121, 1.098], [5.171, 3.339, 3.284], [4.823, 8.509, 7.679], [7.975, 8.258, 6.503], [0.579, 2.39, 7.918]], "In": [[3.441, 4.467, 8.466], [0.403, 5.202, 9.5], [8.254, 2.55, 2.26], [10.389, 8.341, 4.511], [7.177, 10.884, 7.752], [0.021, 10.652, 2.29], [5.664, 9.868, 10.586], [4.493, 5.695, 5.395], [6.676, 6.239, 8.739], [9.829, 5.652, 6.71], [7.713, 5.587, 4.158], [1.866, 7.544, 6.991], [7.957, 0.315, 4.593], [5.16, 8.603, 4.726], [8.95, 5.536, 0.938], [1.496, 10.01, 10.399], [0.357, 2.324, 0.355], [2.404, 10.3, 5.014], [6.754, 3.312, 6.545], [8.771, 3.087, 9.349], [4.934, 0.344, 3.067], [9.065, 0.162, 10.442], [5.885, 6.405, 1.75], [9.973, 8.142, 9.353], [3.909, 1.286, 8.279], [1.606, 5.236, 4.322], [5.985, 3.893, 10.654], [10.568, 10.43, 7.263], [3.004, 2.533, 5.494], [7.748, 8.991, 2.175]], "O": [[7.742, 3.015, 0.295], [5.536, 6.723, 6.94], [8.632, 7.277, 5.09], [7.754, 1.277, 9.21], [6.501, 9.896, 3.675], [9.716, 1.267, 1.313], [2.801, 5.571, 6.759], [6.376, 9.182, 6.561], [4.77, 0.223, 0.962], [9.245, 1.827, 4.02], [0.895, 8.801, 3.035], [8.955, 9.821, 5.987], [10.193, 3.962, 8.024], [0.911, 0.574, 4.094], [2.25, 5.805, 10.275], [3.042, 6.929, 4.301], [10.402, 1.457, 6.669], [3.661, 9.454, 3.395], [2.841, 0.517, 9.846], [0.853, 9.187, 5.933], [3.671, 8.906, 6.203], [2.507, 8.511, 0.506], [6.017, 4.205, 4.77], [0.697, 9.307, 8.619], [3.718, 6.242, 1.451], [0.206, 6.705, 8.036], [8.45, 7.109, 7.905], [7.54, 10.038, 0.467], [8.879, 9.817, 8.638], [4.486, 3.046, 7.12], [10.646, 1.492, 9.434], [3.515, 4.139, 4.237], [1.253, 5.981, 2.378], [5.204, 8.208, 0.957], [9.271, 9.821, 3.304], [10.477, 9.681, 0.261], [1.543, 0.649, 1.095], [5.682, 8.105, 9.333], [3.195, 7.969, 8.617], [3.969, 2.142, 2.514], [8.816, 4.5, 2.736], [4.8, 5.484, 9.64], [0.288, 6.494, 5.32], [10.175, 6.642, 10.662], [3.969, 0.762, 4.983], [7.119, 5.81, 10.82], [4.368, 2.702, 10.03], [8.356, 4.547, 5.861], [6.552, 1.801, 3.276], [1.686, 3.494, 8.934], [5.757, 4.333, 1.85], [1.012, 3.371, 5.149], [7.056, 1.298, 6.214], [2.068, 3.331, 0.982], [10.185, 4.023, 10.852], [5.226, 10.594, 8.562], [5.822, 6.781, 3.951], [2.119, 1.396, 7.098], [7.043, 4.094, 8.514], [7.934, 6.974, 2.269]], "Zr": [[3.367, 1.669, 0.606], [2.58, 7.848, 2.505], [3.842, 7.274, 10.41]]}}, "run_times": ["r²SCAN response to a field in our DFT code, 4 runs (99 to 102 atoms): 27 to 30 s each on one H100."]}